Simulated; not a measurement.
{"formula": "ZrMo2", "space_group": "Fd-3m", "property": "the elastic constants, and the bulk, shear and Young's moduli", "method": {"name": "small strains, starting from the crystal as relaxed in r²SCAN+D4", "program": "our DFT code", "run_in": "r²SCAN+D4", "as_run": ["Our DFT code strained the relaxed crystal, in r²SCAN+D4."], "in_general": "The cell is strained slightly along each independent direction, its atoms are relaxed, and the elastic constants are read from the stresses, in the ground state's own method and magnetic order. The moduli are Hill's means for a dense polycrystal at 0 K. They say how a perfect crystal gives at first, and nothing of when it yields or breaks. Our DFT code, VASP or ABINIT gives the forces and stresses, and our own scripts fit the constants to them. Outside our DFT code they also relax the atoms, and they correct VASP's stress for its cutoff."}, "notes": ["Our DFT code strained the relaxed crystal, in r²SCAN+D4."], "values": {"bulk_modulus_in_GPa": 198, "shear_modulus_in_GPa": 61, "Young's_modulus_in_GPa": 166}, "structure": {"origin_choice": 2, "cell": {"a": 7.583}, "sites": [["Zr", "8a", 0.125, 0.125, 0.125], ["Mo", "16d", 0.5, 0.5, 0.5]], "relaxed_in": "r²SCAN+D4", "starting_structure": "a measured one from the Crystallography Open Database"}, "notes_on_the_results": {"notes": ["Elastic constants in GPa (atoms relaxed under strains of about 2%): C₁₁ = 269, C₁₂ = 163, C₄₄ = 67.4.", "A polycrystal, by Hill's mean: bulk modulus 198 GPa, shear modulus 61.1 GPa, Young's modulus 166 GPa, Poisson's ratio 0.36.", "A scan of these strained cells with the program dftd4 found no sharp step in D4."]}, "run_times": {"this_calculation": ["Our DFT code, r²SCAN+D4 relaxation in a fixed cell for the elastic constants, 3 runs (6 atoms, 13×13×13 k-mesh): from 8 s (1 step) to 28 s (3 steps) on 16 vCPUs, summing to 60 s.", "dftd4, D4 dispersion coefficients under strain (6 atoms): 1 s on 4 vCPUs (Intel Xeon).", "Together these used 16 vCPU-minutes."]}}